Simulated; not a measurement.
{"formula": "Ag2GeTe3", "space_group": "Cc", "property": "surface energy and band edges", "of": {"face": "(1 1 -1)", "terminations": ["Ag, with Ag at 0.17 Å and Te at 0.36 Å beneath it as cut", "Te, with Te at 0.13 Å and AgGe at 0.51 Å beneath it as cut"]}, "method": {"name": "r²SCAN+rVV10 on a slab, with HSE06 for the band edges that are marked so", "program": "dft", "known_error": "In our tests on ten faces, ionisation energies were on average 0.4 eV off in HSE06 and 0.8 in r²SCAN, and up to 1.1 and 1.7 too low (MgO), and seven faces' affinities 0.3 and 0.4 eV off on average, and up to 0.9 and 1.2; the surface energy is untested."}, "notes": ["The cut breaks 7.5 Ag–Te (2.74 to 2.77 Å) and 1.5 Ge–Te (2.68 Å) bonds per nm², for the two new faces together.", "The slab's two sides differ, so its energy and stress are their means, and any pair of numbers is in the order of the terminations.", "The slab is bare and stoichiometric. A learned potential (PET-OMat) chose its cut and starting positions, from which r²SCAN+rVV10 relaxed it, with its middle held. A reconstruction may have been missed.", "The remaining notes are on the crystal's structure and ground state.", "r²SCAN+rVV10 puts Cu's and Ag's filled d levels too high, so such a compound's gap is typically 0.6 to 1.1 eV too narrow, and can close.", "With spin–orbit coupling a gap in r²SCAN+rVV10 is usually too narrow, so it needn't be nearer the real one than the gap without."], "caution": "Some of these results are doubtful; see the notes after them.", "structure": {"cell": {"a": 7.511, "b": 13.495, "c": 7.538, "beta": 106.66}, "sites": [["Ag", "4a", 0, 0.0948, 0], ["Ag", "4a", 0.048, 0.2653, 0.5526], ["Ge", "4a", 0.0453, 0.4183, 0.0455], ["Te", "4a", 0.4252, 0.2384, 0.6688], ["Te", "4a", 0.4015, 0.4154, 0.1215], ["Te", "4a", 0.3971, 0.073, 0.175]], "relaxed_in": "r²SCAN+rVV10", "starting_structure": "a calculated one from the Open Quantum Materials Database", "slab": {"atoms": 36, "thickness_A": 16.5, "surface_cell": {"a": 7.72, "b": 8.99, "gamma": 73.2}}}, "values": {"mean_surface_energy_J_per_m2": 0.41, "ionisation_energy_eV": [5.12, 4.9], "electron_affinity_eV": [4.95, 4.72], "ionisation_energy_hse06_eV": [5.34, 5.12], "electron_affinity_hse06_eV": [4.84, 4.63], "mean_tensile_surface_stress_averaged_over_directions_N_per_m": 0.1, "outer_atoms_move_out_from_slab_middle_A": [{"Ag": -1.33}, {"Te": -0.28}]}, "ground_state": {"method": "r²SCAN+rVV10", "program": "dft", "energy_above_hull_meV_per_atom": 13, "magnetic_order": "none"}, "notes_on_the_results": {"notes": ["Relaxing forms new Ag–Te bonds of 2.72 Å in place of severed ones.", "It moves Ag atoms by up to 2.4 Å, so the values are of a face that has rearranged, and may no longer end as it was cut.", "The values leave out spin–orbit coupling, which takes the crystal's gap from 0.18 to 0.00 eV, and can move both band edges. If it inverts the bands, the real face may have states that cross the gap.", "Another cut of this face gives 0.43 J/m², as the mean of its two sides.", "The remaining notes are on the crystal's structure and ground state.", "The crystal's relaxation moved far from the starting structure."]}, "run_times": {"this_property": ["The learned potential PET-OMat, first guess at the structure, which DFT may not use (12 atoms): 9 s on 4 vCPUs (AMD EPYC).", "The learned potential PET-OMat, screening and relaxations of candidate slabs, 4 runs (at most 128 atoms): from 81 s (1 face) to 5.7 min (14 faces) on 16 vCPUs (AMD EPYC), summing to 10 min.", "r²SCAN+rVV10 single point, 34 runs: from 15 s (24 atoms, 6 k-points, cell with vacuum) to 6.0 min (72 atoms, 28 k-points, cell with vacuum) on 16 vCPUs (AMD EPYC), summing to 57 min.", "r²SCAN+rVV10 single point, 2 runs (12 atoms, 80 k-points): 28 to 39 s each on 4 vCPUs (AMD EPYC).", "r²SCAN+rVV10 relaxation in a fixed cell, 12 runs (cell with vacuum): from 31 s (24 atoms, 9 k-points, 6 steps) to 11 min (72 atoms, 15 k-points, 12 steps) on 16 vCPUs (AMD EPYC), summing to 37 min.", "r²SCAN+rVV10 single point with band energies, 4 runs (cell with vacuum): from 84 s (36 atoms, 16 k-points, bands at 20 k-points) to 7.7 min (72 atoms, 35 k-points, bands at 17 k-points) on 16 vCPUs (AMD EPYC), summing to 12 min.", "r²SCAN+rVV10 single point with band energies, 2 runs (12 atoms, bands at 1 k-point): 21 s (36 k-points) and 27 s (4×4×4 k-mesh) on 4 vCPUs (AMD EPYC).", "HSE06 single point with band energies, 2 runs (12 atoms, 36 k-points): 72 s (bands at 5 k-points) and 81 s (bands at 4 k-points) on 16 vCPUs (AMD EPYC).", "HSE06 single point (12 atoms, 36 k-points): 2.7 min on 16 vCPUs (AMD EPYC).", "HSE06 single point, 3 runs (cell with vacuum): from 85 s (24 atoms, 6 k-points) to 15 min (48 atoms, 6 k-points) on 16 vCPUs, summing to 20 min.", "Together these used 38 vCPU-hours.", "These runs were for 8 cuts of its faces together."]}}